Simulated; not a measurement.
{"formula": "Zr3N4", "space_group": "Pnma", "property": "point defect", "of": {"defect": "C on N's site", "site": ["N", "4c", 0.3567, 0.25, 0.4819]}, "method": {"name": "r²SCAN supercell at one k-point, searched from several starting structures in PBEsol, corrected for its size, and set against HSE06's band edges", "program": "VASP 6.6.1, with our DFT code for the band edges and the permittivity, and pydefect 0.10.1 for the correction", "known_error": "Twenty-four acceptors' levels were 0.26 eV from measured ones on average, and mostly too deep; formation energies were 0.5 eV off for Schottky and Frenkel pairs, nearly all in halides, and a like calculation of neutral oxygen vacancies was 0.8 eV off."}, "notes": ["Only the nearest neighbours are listed, so longer bonds may be left out.", "The remaining notes are on the crystal's structure and ground state.", "The gap in r²SCAN is typically 20 to 30% too narrow, by our tests."], "caution": "Some of these results are doubtful; see the notes after them.", "structure": {"cell": {"a": 9.797, "b": 3.282, "c": 10.817}, "sites": [["Zr", "4c", 0.0691, 0.25, 0.1249], ["Zr", "4c", 0.1069, 0.25, 0.5935], ["Zr", "4c", 0.2308, 0.25, 0.8529], ["N", "4c", 0.006, 0.25, 0.7745], ["N", "4c", 0.2624, 0.25, 0.2151], ["N", "4c", 0.3567, 0.25, 0.4819], ["N", "4c", 0.397, 0.25, 0.9723]], "relaxed_in": "r²SCAN", "starting_structure": "a calculated one from the Materials Project"}, "values": {"host_band_gap_eV": 1.98, "stable_charges": [3, -1], "transition_levels": [{"charges": "+3/-1", "above_valence_band_eV": 0.49, "below_conduction_band_eV": 1.49}], "formation_energy_with_fermi_level_at_valence_band_top_eV": {"+3": 1.27, "+2": 2.02, "+1": 2.9, "0": 3.22, "-1": 3.24}, "formation_energy_with_fermi_level_in_mid_gap_eV": 2.25, "growth_for_these_energies": {"chemical_potentials_from_elements_at_0_K_eV": {"C": 0.0, "N": -0.79}, "in_equilibrium_with": ["elemental C", "solid Zr₄N₅ from OQMD"]}}, "ground_state": {"method": "r²SCAN", "program": "our DFT code", "energy_above_hull_meV_per_atom": 0, "magnetic_order": "none"}, "notes_on_the_results": {"notes": ["Charges from +3 to −1 were calculated, in a supercell of 84 atoms whose images lie 9.8 Å apart. There, at one mean-value k-point, away from Γ, VASP relaxed 17 defect structures with PBEsol, and then, with r²SCAN, the best at each charge that the defect held. A relaxation stops, often at its first step in the second functional, once it is predicted to gain under 4 meV more in the first or 8 meV in the second, and that gain is counted. One that runs out of steps may have up to 50 meV left. The size correction (after Kumagai and Oba) uses a static permittivity of 46 to 70 by axis. Of three sites it is on the one that is lowest at a charge of −1, by 0.67 and 0.94 eV in PBEsol. Its other charges were started only there, and on another site its levels may differ. Of the four sites that N has, only three were calculated.", "Aligned by the mean electrostatic potential, HSE06's valence-band top lies 0.42 eV below r²SCAN's, and its conduction-band bottom 0.15 eV above r²SCAN's, whose gap is 1.41 eV with the supercell's settings. Unless it is said below, a deep level stays put while those edges move, so its depth changes by that edge's shift.", "The level (+3/−1) takes more than one electron at once (negative U), and there the charge +2 lies 0.26 eV higher, +1 lies 0.64 eV higher and 0 lies 0.48 eV higher.", "At a charge of −1, it has 6 Zr at 2.29 to 2.64 Å, where N had 6 Zr at 2.32 to 2.73 Å. At a charge of +3, it has 1 N at 1.33 Å and 3 Zr at 2.35 to 2.50 Å, where N had 6 Zr at 2.32 to 2.73 Å (of which 3 Zr are now 2.55 to 3.02 Å away), and lies 0.7 Å off the site, and one N atom has moved 1.1 Å towards the defect's site.", "By these energies the crystal can't form from N₂ at 1000 K and 1 bar (−1.03 eV for N), so the growth that needs the least of that gas is taken, whether or not it is the best."]}, "run_times": {"this_property": ["Our DFT code, r²SCAN single point (28 atoms, 32 k-points): 14 s on 4 vCPUs (AMD EPYC).", "Our DFT code, HSE06 single point with band energies (28 atoms, 48 k-points, bands at 1 k-point): 4.0 min on 16 vCPUs (AMD EPYC).", "Our DFT code, r²SCAN single point with band energies (28 atoms, 81 k-points, bands at 4 k-points): 9 s on 16 vCPUs (AMD EPYC).", "Our DFT code, r²SCAN DFPT Γ-point phonons, permittivity and Born charges with their ground state (28 atoms, 84 k-points, further k-points of its own for the field's response): 3.0 min on 16 vCPUs (AMD EPYC).", "pydefect, finite-size charge corrections, 19 runs: 2 to 4 s each on 4 vCPUs (AMD EPYC), summing to 51 s.", "Its runs, timed or not, include those on the perfect crystal, and any on an element, but not those behind its hull of competing phases."]}}